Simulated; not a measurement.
{"formula": "Ba7Pd(BO3)6", "space_group": "R-3", "property": "spin–orbit splittings at the band edges", "method": {"name": "r²SCAN with spin–orbit coupling", "program": "dft", "known_error": "In our tests on 11 semiconductors with no atom heavier than tellurium, r²SCAN's split-off energies were typically 5% under the measured ones (in Carrier and Wei, arXiv:cond-mat/0403409), while its gaps are usually too narrow, and its spin splittings have had only one test against measurement (Sakano et al., arXiv:1205.3005)."}, "notes": ["The bands, and so the gap, were made self-consistent with spin–orbit coupling, with no atom moved.", "The crystal has an inversion, which with time reversal keeps every level twofold, so no band's spins are split.", "Coordinates of k are in the reciprocal axes of the conventional cell.", "The remaining notes are on the crystal's structure and ground state.", "In our tests on compounds of Rh, Ir, Pd, Pt or Au with oxygen or a halogen, the gap in r²SCAN was typically 30 to 50% narrower than HSE06's, which may itself be too wide."], "values": {"r²SCAN_gap_without_the_coupling_eV": 1.97, "r²SCAN_gap_with_the_coupling_eV": 1.97, "valence_top_at": "near k = (0, 0.5, 0.14)", "conduction_bottom_at": "zone-boundary point k = (0, 1, 0.5)", "valence_spin_splitting_meV": 0, "valence_spin_splitting_coefficient_α_eV_Å": 0, "conduction_spin_splitting_meV": 0, "conduction_spin_splitting_coefficient_α_eV_Å": 0}, "structure": {"cell": {"a": 13.068, "c": 9.537}, "sites": [["Ba", "3a", 0, 0, 0], ["Ba", "18f", 0.0365, 0.4678, 0.2994], ["Pd", "3b", 0, 0, 0.5], ["B", "18f", 0.057, 0.1881, 0.2545], ["O", "18f", 0.0096, 0.254, 0.2056], ["O", "18f", 0.0278, 0.1485, 0.3949], ["O", "18f", 0.0345, 0.866, 0.179]], "relaxed_in": "r²SCAN", "starting_structure": "a guess, made by putting other elements into another crystal's structure, and relaxing or resizing it with learned potentials"}, "ground_state": {"method": "r²SCAN", "program": "dft", "energy_above_hull_meV_per_atom": 0, "magnetic_order": "none"}, "notes_on_the_results": {"notes": ["Without the coupling, neither edge is a threefold level that lies clear of the other bands, so no split-off energy is given."]}, "run_times": {"this_property": ["r²SCAN+SOC single point with band energies (32 atoms, 3×3×3 k-mesh, with a search for the band edges over many further k-points): 23 s on 16 vCPUs (AMD EPYC)."]}}